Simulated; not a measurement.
{"formula": "MgBeO2", "space_group": "Pna2_1", "property": "point defect", "of": {"defect": "Al on Be's site"}, "method": {"name": "DD-RSH-CAM supercell at one k-point, with the atoms held where r²SCAN left them after a search in PBEsol, and corrected for its size", "program": "VASP 6.6.1, with our DFT code for the band gap and the permittivities, and pydefect 0.10.1 for the correction", "known_error": "Seventeen donors' levels were 0.19 eV from measured ones on average, but the six deeper than 0.1 eV were 0.4 off and the worst 1.7."}, "notes": ["Charges from +1 to −1 were calculated, in a supercell of 128 atoms whose images lie 11.1 Å apart. There, at one mean-value k-point, away from Γ, VASP relaxed eleven defect structures with PBEsol, and then, with r²SCAN, the best at each charge that the defect held. A relaxation stops, often at its first step in the second functional, once it is predicted to gain under 4 meV more in the first or 8 meV in the second, and that gain is counted. One that runs out of steps may have up to 50 meV left. The size correction (after Kumagai and Oba) uses a static permittivity of 6.5 to 7.8 by axis.", "Only the nearest neighbours are listed, so longer bonds may be left out.", "In our tests on nine oxides of Zn, Cd or main-group metals, DD-RSH-CAM's gap was always wider than the measured one, by 0.7 eV on average. So this gap may be too wide, and levels may lie nearer one edge or both than is given.", "The remaining notes are on the crystal's structure and ground state.", "The gap in r²SCAN is typically 20 to 30% too narrow, by our tests."], "caution": "Some of these results are doubtful; see the notes after them.", "values": {"host_band_gap_eV": 8.7, "stable_charges": [1, -1], "transition_levels": [{"charges": "+1/-1", "above_valence_band_eV": 8.2, "below_conduction_band_eV": 0.5}]}, "structure": {"cell": {"a": 5.135, "b": 6.017, "c": 4.679}, "sites": [["Mg", "4a", 0.099, 0.1213, 0], ["Be", "4a", 0.0703, 0.6247, 0.0152], ["O", "4a", 0.0468, 0.5982, 0.3634], ["O", "4a", 0.1083, 0.1504, 0.4261]], "relaxed_in": "r²SCAN", "starting_structure": "a calculated one from the Alexandria database"}, "ground_state": {"method": "r²SCAN", "program": "our DFT code", "energy_above_hull_meV_per_atom": 103, "magnetic_order": "none"}, "notes_on_the_results": {"notes": ["VASP then ran DD-RSH-CAM on three of the defect's structures and on the perfect cell, with the atoms held. Those are the states that were stable in r²SCAN or might become so, and the hybrid hasn't tested any other charge. The valence-band top is the perfect cell's highest level, moved by r²SCAN's step from its k-point to the true top, and the gap of 8.7 eV is DD-RSH-CAM's by our DFT code. DD-RSH-CAM's share of exact exchange falls from 100% at short range to 35% at long range, which is the inverse of the crystal's electronic permittivity, and is half way between at 0.3 Å.", "As the Fermi level rises through the gap, the defect's charge goes from +1 to −1. (+1/−1) lies 8.20 eV above the valence-band top and 0.50 eV below the conduction-band bottom. It takes more than one electron at once (negative U), and there the charge 0 lies 0.12 eV higher.", "Counting from the valence-band top, the study from r²SCAN's energies, in HSE06's gap of 6.6 eV, has (+1/0) not settled.", "At a charge of +1, it has 4 O at 1.74 Å, where Be had 4 O at 1.63 to 1.71 Å. At a charge of −1, it has 4 O at 1.81 to 1.93 Å, where Be had 4 O at 1.63 to 1.71 Å, and lies 0.3 Å off the site."]}, "run_times": {"this_property": ["Our DFT code, r²SCAN DFPT permittivity and Born charges with their ground state (16 atoms, 72 k-points, further k-points of its own for the field's response): 10 s on 16 vCPUs (AMD EPYC).", "Our DFT code, RPA@r²SCAN dielectric matrix at one q-point with its ground state (16 atoms, 4 k-points, 1,297 empty bands, 150 eV screening cutoff): 26 s on 16 vCPUs (Intel Xeon).", "Our DFT code, DD-RSH-CAM single point (16 atoms, 36 k-points): 31 s on 16 vCPUs (Intel Xeon).", "Our DFT code, DD-RSH-CAM's screened stand-in single point with band energies (16 atoms, 36 k-points, bands at 1 k-point): 32 s on 16 vCPUs (Intel Xeon).", "Our DFT code, r²SCAN single point (16 atoms, 72 k-points): 13 s on 4 vCPUs (Intel Xeon).", "Our DFT code, HSE06 single point with band energies (16 atoms, 36 k-points, bands at 1 k-point): 20 s on 16 vCPUs (Intel Xeon).", "Our DFT code, r²SCAN single point with band energies (16 atoms, 180 k-points, bands at 4 k-points): 17 s on 4 vCPUs (Intel Xeon).", "Our DFT code, r²SCAN DFPT Γ-point phonons, permittivity and Born charges with their ground state (16 atoms, 72 k-points, further k-points of its own for the field's response): 23 s on 16 vCPUs (AMD EPYC).", "pydefect, finite-size charge corrections, 15 runs: 2 to 3 s each on 4 vCPUs, summing to 35 s.", "Its runs, timed or not, include those on the perfect crystal, and the semilocal search for the defect's structures."]}}